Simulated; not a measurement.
{"formula": "Ag3SbS3", "space_group": "P2_1/c", "property": "elastic stiffness", "method": {"name": "r²SCAN, from the stresses under strains of about 1% with the atoms relaxed, at 0 K", "program": "dft", "known_error": "In our tests of r²SCAN on semiconductors and insulators without moments, the bulk modulus was typically 6% from the measured one (167 crystals), and the shear modulus 4%, mostly too high (57)."}, "notes": ["The constants are the independent ones, in Voigt's notation, with x along a and y in the plane of a and b.", "The first three moduli are a polycrystal's, as Hill's means of Reuss's and Voigt's bounds, and they give the sound speeds and the Debye temperature. The hydrostatic bulk modulus is a single crystal's, in the limit of zero pressure. The minimum conductivity is Cahill's estimate of what vibrations alone would carry in the same solid fully disordered, at high temperature, and isn't the crystal's.", "An elastically stable crystal can still have unstable vibrations.", "The values leave out spin–orbit coupling.", "The remaining notes are on the crystal's structure and ground state.", "r²SCAN puts Cu's and Ag's filled d levels too high, so such a compound's gap is typically 0.6 to 1.1 eV too narrow, and can close."], "values": {"bulk_modulus_GPa": 29.5, "shear_modulus_GPa": 10.3, "young_modulus_GPa": 27.6, "poisson_ratio": 0.34, "elastically_stable": true, "elastic_constants_GPa": {"C11": 34.5, "C12": 23.0, "C13": 25.2, "C22": 46.3, "C23": 23.0, "C33": 44.4, "C44": 11.9, "C55": 14.2, "C66": 10.0, "C15": 0.3, "C25": 0.9, "C35": -1.0, "C46": -3.0}, "density_g_per_cm3": 5.78, "hydrostatic_bulk_modulus_GPa": 29.2, "bulk_modulus_bounds_GPa": [29.2, 29.7], "shear_modulus_bounds_GPa": [9.7, 10.8], "universal_anisotropy_index": 0.57, "bulk_over_shear_modulus": 2.87, "young_moduli_along_x_y_z_GPa": [17.3, 29.4, 24.6], "linear_compressibilities_along_x_y_z_per_TPa": [16.9, 9.14, 8.17], "longitudinal_sound_speed_km_per_s": 2.73, "transverse_sound_speed_km_per_s": 1.33, "mean_sound_speed_km_per_s": 1.5, "debye_temperature_K": 159, "minimum_lattice_thermal_conductivity_W_per_m_K": 0.38}, "measured": ["Measured: density 5.94 g/cm³ (pyrostilpnite).", "Measured: density 5.94 g/cm³ (pyrostilpnite, specific gravity, small natural crystal aggregate)."], "structure": {"cell": {"a": 6.91, "b": 16.024, "c": 6.275, "beta": 116.4}, "sites": [["Ag", "4e", 0.0161, 0.2428, 0.3038], ["Ag", "4e", 0.0959, 0.5999, 0.5344], ["Ag", "4e", 0.424, 0.1888, 0.202], ["Sb", "4e", 0.3018, 0.0527, 0.6727], ["S", "4e", 0.0367, 0.6359, 0.9487], ["S", "4e", 0.2752, 0.0556, 0.2651], ["S", "4e", 0.4517, 0.6689, 0.6355]], "relaxed_in": "r²SCAN", "starting_structure": "a measured one from the Crystallography Open Database"}, "ground_state": {"method": "r²SCAN", "program": "dft", "energy_above_hull_meV_per_atom": 0, "magnetic_order": "none"}, "run_times": {"this_property": ["r²SCAN relaxation in a fixed cell for the elastic constants, 9 runs (28 atoms, 48 k-points): from 40 s (5 steps) to 1.8 min (6 steps) on 16 vCPUs (AMD EPYC), summing to 11 min."]}}